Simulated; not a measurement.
{"formula": "Sr3Al2P4", "space_group": "C2/c", "property": "self-trapping of a carrier as a small polaron", "of": {"carrier": "hole"}, "method": {"name": "r²SCAN supercell at one k-point, searched from several distortions in PBEsol, with the carrier's self-interaction avoided by taking its energy from an orbital of the distorted, neutral cell and its forces from a run with a twentieth of it", "program": "VASP 6.6.1, with our DFT code for the permittivities", "known_error": "In 34 cases in oxides and halides, of which only three were free holes, it agreed with measurement on whether a carrier traps itself."}, "notes": ["A starting distortion around a single atom was calculated for P, and for no other element.", "Only a few of the crystal's bonds and sites were distorted, so a trap elsewhere isn't ruled out.", "The remaining notes are on the crystal's structure and ground state.", "The gap in r²SCAN is typically 20 to 30% too narrow, by our tests."], "caution": "The crystal's structure or ground state is in some doubt; see the notes after the results.", "structure": {"cell": {"a": 13.199, "b": 10.184, "c": 6.682, "beta": 91.21}, "sites": [["Sr", "4e", 0, 0.0983, 0.25], ["Sr", "8f", 0.1226, 0.3692, 0.5427], ["Al", "8f", 0.2051, 0.1231, 0.9197], ["P", "8f", 0.1186, 0.3225, 0.0237], ["P", "8f", 0.1608, 0.0789, 0.5789]], "relaxed_in": "r²SCAN", "starting_structure": "a calculated one from the Materials Project"}, "values": {"trapping_energy_eV": 0.0}, "ground_state": {"method": "r²SCAN", "program": "our DFT code", "energy_above_hull_meV_per_atom": 0, "magnetic_order": "none"}, "notes_on_the_results": {"notes": ["The supercell has 54 atoms, and its images lie 10.2 Å apart. In that cell, at one mean-value k-point, away from Γ, VASP relaxed two starting distortions with PBEsol, in which none bound the hole, and then the likeliest of them with r²SCAN. In r²SCAN, at that k-point, the undistorted cell's highest filled orbital is 89% on P and 7% on Sr, counting only what lies within spheres about the atoms.", "No self-trapped hole was found. From the likeliest starting structure it spread too far to count as localised in both functionals, even when the forces that it exerts on the atoms were artificially increased. So the trapping energy is given as 0. A large polaron, wider than the cell, isn't ruled out.", "The remaining notes are on the crystal's structure and ground state.", "Learned potentials relaxed some other structures of this formula and put them higher, and DFT didn't calculate them, so one may still be lower."]}, "run_times": {"this_property": ["Our DFT code, r²SCAN single point (18 atoms, 24 k-points): 9 s on 4 vCPUs (AMD EPYC).", "Our DFT code, r²SCAN DFPT Γ-point phonons, permittivity and Born charges with their ground state (18 atoms, 32 k-points, further k-points of its own for the field's response): 81 s on 16 vCPUs (AMD EPYC).", "pydefect, finite-size charge corrections, 2 runs: 3 to 4 s each on 4 vCPUs (AMD EPYC)."]}}